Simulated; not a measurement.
{"material": "amorphous Si₈₇Al₁₃ oxynitride with 61% N", "nominal_atomic_percent": {"Al": 5.24, "N": 36.43, "O": 23.29, "Si": 35.04}, "how_its_cells_were_made": "The learned potential PET-MAD-S 1.6 cooled 6 melts of about 103 atoms (starting temperature 3700 to 4200 K) at 82 to 92 K/ps, with its pressure corrected to DFT's, to 45% of their starting temperature, and then to 300 K in a few ps. VASP, in r²SCAN+rVV10 without spin, then relaxed each glass's atoms and volume at 0 K. Springs kept the hot anions from pairing. So fast a quench leaves more disorder than a real glass has, and the composition may really crystallise or unmix.", "cell": "Number 1 of 6. One cell's values scatter about the glass's.", "atoms_in_the_cell": {"Al": 5, "N": 37, "O": 24, "Si": 36}, "structure": {"method": "A learned potential's quench, last relaxed in r²SCAN+rVV10 by our DFT code.", "cubic_cell_side_angstrom": 10.497, "positions_angstrom": {"Al": [[1.5, 5.43, 1.31], [7.03, 8.52, 5.45], [1.19, 9.94, 4.12], [7.17, 1.37, 6.04], [9.48, 1.21, 2.38]], "N": [[8.01, 4.78, 3.02], [5.1, 8.1, 5.32], [4.98, 5.6, 0.69], [7.48, 4.0, 0.51], [2.98, 10.37, 1.12], [8.39, 10.3, 2.93], [5.22, 10.03, 9.47], [10.28, 4.73, 1.17], [10.47, 8.5, 4.16], [7.93, 8.03, 7.04], [2.52, 4.35, 10.44], [9.34, 2.07, 0.68], [7.31, 3.13, 5.31], [3.2, 9.81, 4.09], [9.23, 5.97, 4.93], [6.6, 5.94, 8.85], [0.21, 3.74, 9.18], [7.93, 2.94, 8.66], [4.37, 2.93, 1.36], [0.87, 6.04, 6.06], [9.55, 2.45, 3.79], [4.4, 9.88, 6.85], [0.91, 1.03, 5.08], [6.07, 1.52, 7.48], [5.25, 0.61, 2.62], [7.69, 7.8, 3.84], [8.99, 5.34, 7.62], [5.24, 3.95, 9.33], [2.98, 5.42, 8.0], [1.42, 2.23, 0.96], [6.37, 10.4, 4.93], [5.49, 4.21, 6.92], [3.38, 5.79, 5.04], [2.88, 1.75, 3.17], [7.07, 2.14, 2.81], [8.82, 7.59, 9.38], [6.19, 5.7, 4.75]], "O": [[1.1, 6.04, 3.5], [10.47, 9.12, 8.02], [2.45, 4.37, 2.54], [9.97, 3.42, 6.46], [4.87, 7.04, 7.7], [1.77, 3.59, 4.82], [2.49, 6.82, 1.25], [7.71, 6.32, 0.89], [9.39, 8.06, 1.68], [4.51, 8.25, 0.6], [0.56, 0.13, 2.4], [4.55, 7.04, 2.91], [3.7, 1.41, 8.59], [4.98, 3.34, 4.03], [2.67, 7.82, 6.63], [8.87, 0.97, 6.12], [2.05, 3.11, 7.67], [7.22, 9.03, 0.56], [2.63, 9.16, 9.22], [6.88, 1.23, 0.06], [8.02, 10.15, 8.83], [3.28, 1.72, 5.95], [1.49, 0.55, 7.72], [0.62, 10.4, 10.2]], "Si": [[6.47, 5.26, 10.38], [8.03, 3.2, 3.75], [7.98, 6.64, 8.17], [8.87, 8.88, 8.23], [9.89, 5.17, 6.22], [6.2, 3.11, 8.08], [5.36, 2.4, 2.68], [8.59, 4.91, 1.45], [7.91, 2.47, 10.37], [4.78, 6.63, 4.44], [4.22, 8.2, 6.87], [1.2, 9.87, 8.78], [4.64, 9.82, 5.1], [3.81, 9.48, 10.35], [6.85, 0.44, 3.26], [1.38, 0.5, 1.0], [2.23, 2.02, 4.72], [4.09, 6.9, 1.36], [8.99, 8.71, 3.17], [0.1, 3.19, 0.34], [2.49, 6.19, 6.56], [4.95, 5.4, 8.1], [0.18, 6.87, 4.63], [8.32, 7.82, 0.47], [2.73, 2.84, 1.87], [2.61, 1.66, 7.44], [5.9, 4.07, 5.27], [1.95, 4.24, 8.83], [7.74, 6.1, 4.09], [4.22, 4.15, 0.18], [4.92, 0.46, 8.07], [9.33, 3.75, 8.16], [9.96, 1.87, 5.33], [6.84, 10.2, 9.99], [2.21, 4.96, 4.1], [3.62, 0.23, 2.7]]}}, "density": {"method": "The volume that VASP's r²SCAN+rVV10 gave after the learned potential's quench.", "known_error": "It was 4% from the measured density (root mean square) in 45 oxide glasses and dense films.", "g_per_cm3": 2.94}, "thermal_conductivity": {"method": "Calculated by the harmonic theory of Allen and Feldman, in r²SCAN+rVV10 without spin, by our plane-wave PAW DFT code. That relaxed the cell's atoms again at its volume, to 0.003 eV/Å, and found its force constants by perturbation theory, at 500 eV and Γ. They were interpolated to 4×4×4 wavevectors, with the long-ranged forces of the Born charges. A mode's diffusivity sums its couplings to the others by the heat flux, and we gave that sum's delta function a Gaussian's standard deviation of 1.7 meV, which is four spacings of the lower half of the modes. The modes have Bose–Einstein statistics, and the structure is frozen at every temperature. Anharmonicity, the long free paths of sound waves, any electrons' heat and a film's interfaces are left out.", "known_error": "It usually reads low, and it failed its check on films. For about 55 bulk oxide glasses at room temperature, it gave a median 0.8 of the measured value, and 0.65 to 1.1 for eight in ten. About a quarter of those were measured as diffusivities, which we multiplied by our own heat capacities. For 19 oxide and nitride films the median was 0.8 too, but that range was 0.5 to 1.6, and it predicted the changes between one laboratory's films no better than assuming none. In–Zn and In–Ga–Zn oxides read 0.45 to 0.75, and no oxide of Hf or Zr could be checked. Other temperatures are nearly unchecked, and the cold values can be much lower still, as Si₃N₄'s was at 100 K.", "cautions": ["Some of these results are doubtful; see the notes after them."], "at_300_k_w_per_m_k": 1.28, "along_x_y_and_z_at_300_k_w_per_m_k": [1.37, 1.24, 1.24], "by_temperature_w_per_m_k": {"100 K": 0.483, "150 K": 0.772, "200 K": 0.994, "250 K": 1.16, "300 K": 1.28, "400 K": 1.45, "500 K": 1.55, "600 K": 1.62}, "notes_on_the_results": {"cautions": ["In this cell, halving or doubling the Gaussian changes the value at 100 K by 13%."]}}, "dielectric_response": {"method": "Perturbation theory in r²SCAN+rVV10 by our DFT code, on a shifted 2×2×2 mesh, with the ions' part from the harmonic modes at Γ. One soft mode can dominate that part in a cell.", "known_error": "These weren't themselves checked against measurements. In 356 oxide cells both constants were a median 2% above those of a method in VASP, whose static constant erred by about 25% against measured oxides. That one was 1.6 to 1.8 times too high for five of nine films with much La or Zr, and only 0.4 to 0.6 of the four highest measured constants, those of Nb₂O₅, SrTa₂O₆, LaLuO₃ and a bismuth borate.", "electronic_dielectric_constant": 3.45, "static_dielectric_constant": 7.55, "mean_born_charges_e": {"Al": 2.83, "N": -2.32, "O": -1.91, "Si": 3.26}}, "run_times": ["r²SCAN+rVV10 relaxation, perturbation theory with a field and Allen–Feldman sums in our DFT code (102 atoms): 399 s on 16 vCPUs (AMD EPYC)."]}